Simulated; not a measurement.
{"material": "amorphous B₇₆N₂₄ at 2.865 g/cm³", "family": "covalent amorphous films", "design": {"base": "B", "second": "N", "second_percent": 24, "third": null, "third_percent": 0, "fourth": null, "fourth_percent": 0, "packing": 97}, "nominal_atomic_percent": {"B": 76.0, "N": 24.0}, "method": "Learned potentials (NEPs) cooled 6 melts of about 100 atoms (starting temperature 3400 to 4100 K) at 7.8 to 35 K/ps, at the design's density. Of several coolings of each, the amorphous one of lowest energy was annealed by the learned potential PET-MAD. The amorphous ones were 6 from NEP89. r²SCAN+rVV10 then relaxed each glass's atoms at 0 K. Springs hindered gas molecules from forming while it was hot, and where there is Si they also hinder any O from bonding to C or H. The density is an input. So fast a quench leaves far more dangling bonds than a real film has, and the composition may really crystallise or unmix. VASP then calculated the cells in r²SCAN+rVV10 at one k-point, without spin. A cell counts as relaxed if no force is over 0.15 eV/Å. A learned potential proposes how the ions follow a strain or a field, and directions in which it slides are pinned. That can leave one cell's modulus a fifth too high. The moduli are Voigt's averages, an upper bound. Neighbours are counted within 0.4 Å of the sum of their covalent radii but not across four-membered rings, and their means are over the atoms other than hydrogen. The mean bond length averages each kind of bond's median, and leaves out bonds to hydrogen. The formation energy is from the elements' crystals and molecules, whose runs had their own cutoff and k-meshes, with no correction. The electrons' responses are plain r²SCAN's. The spectrum is of independent electrons on a finer mesh, with the empty bands raised by HSE06's shift. The index is at 633 nm, from ε∞ in a finite field, with that spectrum's dispersion. A defect's absorption can pull a cell's index below √ε∞.", "check_against_measurements": {"summary": "Against measurements on deposited films, at their measured densities, this method's mean error, and its root-mean-square error in a change, were: Young's modulus 15% high and 31% (9 cases, and 4 with no value); index 31% high and 76% (10 cases, and 7 with no value); dielectric constant κ 4% low and 23% (13 cases, and 1 with no value). Over amorphous materials of all sorts, they were 1% high and 2% for 50 bond lengths, and 1% high and 13% for 53 coordination numbers. The index did no better than predicting no change. No formation energy or thermal conductivity was compared.", "properties": {"Young's modulus": {"bar": "missed, with an error in a change of 31%, against a bar of 22% and 143% for predicting no change", "least_change_taken_as_resolved": "37%"}, "dielectric constant κ": {"bar": "missed, with an error in a change of 23%, against a bar of 15% and 40% for predicting no change", "least_change_taken_as_resolved": "27%"}, "mean bond length": {"bar": "missed, with an error in a change of 2.7% among films, against a bar of 2% and 22% for predicting no change", "least_change_taken_as_resolved": "4%"}, "mean coordination number": {"bar": "missed, with an error in a change of 13% (15% among films), against a bar of 10% and 69% for predicting no change", "least_change_taken_as_resolved": "17%"}}, "failed": {"refractive index": "an error in a change of 76%, against a bar of 3.5% and 18% for predicting no change"}}, "density_g_per_cm3": {"mean": 2.865, "standard_error": 0.0, "cells": 6}, "youngs_modulus_gpa": {"mean": 485.904, "standard_error": 6.838, "cells": 6}, "mean_coordination": {"mean": 4.883, "standard_error": 0.038, "cells": 6}, "mean_bond_length_angstrom": {"mean": 1.688, "standard_error": 0.004, "cells": 6}, "formation_energy_ev_per_atom": {"mean": -0.24, "standard_error": 0.012, "cells": 6}, "pressure_gpa": {"mean": 7.271, "standard_error": 0.981, "cells": 6}, "reuss_lower_bound_on_youngs_modulus_gpa": 472.728, "neighbours": {"B": {"B": {"number": 3.978, "median_distance_angstrom": 1.775}, "N": {"number": 1.224, "median_distance_angstrom": 1.547}}, "N": {"B": {"number": 3.875, "median_distance_angstrom": 1.547}}}, "notes_on_the_results": {"remarks": ["Cell 1 gave no response to a field. Its ε∞ was very uneven or far too large, as a level in the gap can make it, and is left out.", "Cell 2 gave no response to a field. Its ε∞ was very uneven or far too large, as a level in the gap can make it, and is left out.", "Cell 3 gave no response to a field. Its ε∞ was very uneven or far too large, as a level in the gap can make it, and is left out.", "Cell 4 gave no response to a field. Its ε∞ was very uneven or far too large, as a level in the gap can make it, and is left out.", "HSE06's highest filled and lowest empty levels at Γ, which may be a defect's, lie 0.95, 0.81, 0.46, 1.00 eV apart in the cells. It puts the six levels on each side of the gap 0.58 eV further apart, on average, than r²SCAN does."]}, "run_times": ["melt and quenches on learned NEPs in LAMMPS, and an anneal on PET-MAD-S 1.6, 6 runs (100 atoms): 6,436 to 6,781 s each on 4 vCPUs (AMD EPYC).", "r²SCAN+rVV10 relaxation in VASP, 6 runs (100 atoms): 349 to 625 s each on 16 vCPUs (AMD EPYC, Intel Xeon).", "r²SCAN response to a field in VASP, 4 runs (100 atoms): 774 to 1,038 s each on 16 vCPUs (AMD EPYC).", "r²SCAN+rVV10 force constants in VASP, with no result: 182 s on 16 vCPUs (Intel Xeon).", "r²SCAN+rVV10 elastic constants in VASP, 6 runs (100 atoms): 401 to 1,115 s each on 16 vCPUs (AMD EPYC, Intel Xeon).", "HSE06 levels in VASP, 4 runs (100 atoms): 42 to 68 s each on 16 vCPUs (AMD EPYC, Intel Xeon).", "r²SCAN optical spectrum in VASP, 4 runs (100 atoms): 222 to 319 s each on 16 vCPUs (AMD EPYC).", "r²SCAN+rVV10 force constants in VASP, 3 runs (100 atoms): 353 to 683 s each on 16 vCPUs (AMD EPYC, Intel Xeon)."]}